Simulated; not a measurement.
{"formula": "Ta4BC2", "space_group": "Cmcm", "property": "relaxed structure and formation energy", "method": {"name": "r²SCAN", "program": "dft", "known_error": "On alloys and other crystals with few anions or none in our tests, it missed measured formation enthalpies by 0.05 eV per atom and volumes by 1.5% on average. Its competing phases and elements may have used any of our builds. Put on one zero, their energies agreed within 0.13 meV per atom in nine of ten, but about one magnetic run in fifty ended in another state."}, "notes": ["A learned potential took the relaxation's first steps, and DFT finished it. No distortion of lower symmetry was looked for, except any that an order of spins or orbitals brings, so the crystal may be unstable against one.", "The values with spin–orbit coupling rest on a further run, with no atom moved. All the others leave it out.", "The hull is built from a list of measured and predicted phases of these elements, in the same method. Most of those were relaxed by a learned potential and then loosely by DFT, which in a few left the potential's cell as it was.", "In our tests the cohesive energies of 22 transition metals missed by 0.4 eV per atom on average, and a compound carries its elements' errors in proportion.", "The states at the Fermi level are averaged over about 0.1 eV.", "A label such as Ta1 counts that element's sites, in the structure's order.", "The formation energy is relative to bcc Ta, α-rhombohedral B and graphite.", "Our list of phases has no other structure of this formula, so none was compared."], "structure": {"cell": {"a": 3.19, "b": 10.175, "c": 10.703}, "sites": [["Ta", "4a", 0, 0, 0], ["Ta", "4c", 0, 0.4427, 0.25], ["Ta", "8f", 0, 0.2752, 0.6171], ["B", "4c", 0, 0.1024, 0.25], ["C", "8f", 0, 0.3611, 0.0649]], "relaxed_in": "r²SCAN", "before_relaxation": {"source": "a calculated one from the Alexandria database", "space_group": "Cmcm", "cell": {"a": 3.202, "b": 10.238, "c": 10.749}, "sites": [["Ta", "4a", 0, 0, 0], ["Ta", "4c", 0, 0.4443, 0.25], ["Ta", "8f", 0, 0.2738, 0.617], ["B", "4c", 0, 0.1045, 0.25], ["C", "8f", 0, 0.3621, 0.0647]]}}, "values": {"formation_energy_eV_per_atom": -0.686, "energy_above_hull_meV_per_atom": 74, "cohesive_energy_eV_per_atom": 8.29, "band_gap_eV": 0.0, "states_at_fermi_level_per_eV_per_atom": 0.33, "unenhanced_sommerfeld_coefficient_mJ_per_K2_per_mol_of_atoms": 0.77, "density_g_per_cm3": 14.5, "volume_Å3_per_atom": 12.41, "magnetic_order": "none", "formation_energy_with_spin_orbit_eV_per_atom": -0.692, "band_gap_with_spin_orbit_eV": 0.0, "states_at_fermi_level_with_spin_orbit_per_eV_per_atom": 0.33, "dimensions_of_bonding": 3, "is_polar": false, "nearest_neighbours_Å": {"Ta–C": 2.13, "Ta–B": 2.28}, "neighbours": {"Ta1": "4 C at 2.24 Å, 2 B at 2.87 Å and 12 Ta at 3.06 to 3.19 Å [TaC₄B₂ octahedron, uneven bonds, angles 87 to 93°]", "Ta2": "2 C at 2.15 Å, 2 B at 2.28 Å and 12 Ta at 3.08 to 3.20 Å", "Ta3": "3 C (1 at 2.13 and 2 at 2.19 Å), 2 B at 2.47 Å and 11 Ta at 2.84 to 3.20 Å", "B": "8 Ta (2 at 2.28, 4 at 2.47 and 2 at 2.87 Å)", "C": "6 Ta at 2.13 to 2.24 Å"}, "lowest_mixture_of_other_formulas": [{"formula": "Ta4C3", "space_group": "R-3m", "share_of_atoms": 0.5, "formation_energy_eV_per_atom": -0.715, "structure_is_from": "our own calculations"}, {"formula": "TaB", "space_group": "Cmcm", "share_of_atoms": 0.286, "formation_energy_eV_per_atom": -0.884, "structure_is_from": "the Materials Project"}, {"formula": "Ta2C", "space_group": "P-3m1", "share_of_atoms": 0.214, "formation_energy_eV_per_atom": -0.698, "structure_is_from": "the Materials Project"}], "energy_above_that_mixture_meV_per_atom": 74}, "notes_on_the_results": {"notes": ["Through its 4 C, Ta1 shares edges with 4 Ta, and corners with 12 Ta (Ta–C–Ta 89 to 177°). Through its 2 C, Ta2 shares corners with 10 Ta (Ta–C–Ta 91 to 179°). Through its 3 C, Ta3 shares edges with 3 Ta, and corners with 9 Ta (Ta–C–Ta 89 to 179°). That count leaves out B.", "No lower state came from starting with parallel spins."]}, "run_times": {"relaxation_and_ground_state": ["The learned potential PET-MAD, first guess at the structure, which DFT may not use (14 atoms): 18 s on 4 vCPUs (Intel Xeon).", "r²SCAN single point, 4 runs (14 atoms): from 10 s (192 k-points, light settings) to 22 s (80 k-points, spin-polarised) on 4 vCPUs (AMD EPYC), summing to 69 s.", "r²SCAN single point (14 atoms, 576 k-points): 9 s on 16 vCPUs (AMD EPYC).", "r²SCAN relaxation, 2 runs (14 atoms): 15 s (240 k-points, 6 steps) and 18 s (576 k-points, 4 steps) on 16 vCPUs (AMD EPYC).", "r²SCAN single point with band energies (14 atoms, 288 k-points, bands at 240 k-points): 12 s on 16 vCPUs (AMD EPYC).", "r²SCAN single point with density of states (14 atoms, 108 k-points, 864-point k-mesh for the density of states): 10 s on 16 vCPUs (AMD EPYC).", "r²SCAN+SOC single point with density of states (14 atoms, 108 k-points, 864-point k-mesh for the density of states): 24 s on 16 vCPUs (AMD EPYC).", "Together these used 29 vCPU-minutes."]}}